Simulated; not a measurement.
{"formula": "AgGaAl4S8", "space_group": "P-42m", "property": "large polarons", "method": {"name": "r²SCAN, by Fröhlich's model and Feynman's solution of it, from the band masses, the Born charges and the vibrations at Γ", "program": "dft", "known_error": "In our tests on six simple semiconductors and halides, the electrons' coupling lay within 20% of the value that follows from measurements in five (listed by Devreese, arXiv:cond-mat/0004497) and was half of it in CuCl (whose measured phonon we took from memory), and holes, edges of d or f bands and compounds of Pb, Bi or Po weren't tested."}, "notes": ["Masses are in electron masses, at the polar phonons' energy from each band edge, and α is the Fröhlich coupling. The model leaves out short-range forces, which can trap a carrier whatever its α.", "The remaining notes are on the crystal's structure and ground state.", "r²SCAN puts Cu's and Ag's filled d levels too high, so such a compound's gap is typically 0.6 to 1.1 eV too narrow, and can close."], "structure": {"cell": {"a": 5.198, "c": 11.248}, "sites": [["Ag", "1a", 0, 0, 0], ["Ga", "1b", 0.5, 0.5, 0.5], ["Al", "4m", 0, 0.5, 0.2605], ["S", "4n", 0.2408, 0.2408, 0.387], ["S", "4n", 0.2596, 0.2596, 0.8502]], "relaxed_in": "r²SCAN", "starting_structure": "a calculated one, made by putting other elements into a structure from the Materials Project or the Crystallography Open Database and relaxing it with the learned potential PET-OMat"}, "values": {"electron_frohlich_coupling": 1.0, "electron_polaron_binding_meV": 45, "electron_polaron_mass_m_e": 0.72, "hole_frohlich_coupling": 1.9, "hole_polaron_binding_meV": 85, "hole_polaron_mass_m_e": 3.0, "mean_longitudinal_polar_phonon_meV": 45}, "ground_state": {"method": "r²SCAN", "program": "dft", "energy_above_hull_meV_per_atom": 16, "magnetic_order": "none"}, "notes_on_the_results": {"notes": ["ε∞ is 4.87 and ε₀ is 7.46, and 1/ε∞ − 1/ε₀, as a mean over directions, is 0.0714. The longitudinal polar modes that screen most lie between 21 and 64 meV. One mean stands for them only roughly.", "Electrons, at Γ: the conductivity mass is 0.60, and α uses ⟨√m⟩² = 0.61. Summed over the polar modes, α is 1.00, and with a mean phonon of 45 meV the length √(ħ/2mω) is 11.8 Å. The polaron is bound by 45.2 meV, and its mass is 0.72.", "Holes, at M: the conductivity mass is 1.5, and α uses ⟨√m⟩² = 2.3, over 2 bands. Summed over the polar modes, α is 1.90, and with a mean phonon of 44 meV the length √(ħ/2mω) is 6.2 Å. The polaron is bound by 85.3 meV, and its mass is 3.0. With the band's anisotropy, the coupling is taken to add to the polaron's mass as α = 3.14 would in a round band. The bands' mixing, which is left out, would make the polaron heavier. By direction and band, the masses run from about 0.47 to 35 or more, so one mass stands for them only roughly."]}, "run_times": {"this_property": ["r²SCAN DFPT Γ-point phonons, permittivity and Born charges with their ground state (14 atoms, 64 k-points, 64-point k-mesh for the field's response in a reduced basis): 5.5 min on 16 vCPUs (AMD EPYC).", "r²SCAN single point with band energies, 2 runs (14 atoms, 32 k-points, bands at 49 k-points): 48 to 49 s each on 4 vCPUs (Intel Xeon).", "Together these used 94 vCPU-minutes."]}}